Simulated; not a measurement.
{"formula": "VFeAu", "space_group": "I4mm", "property": "orbital make-up of the electronic states", "method": {"name": "r²SCAN, with Löwdin's projections of the states", "program": "our DFT code", "known_error": "In our tests on 61 crystals, our DFT code and VASP agreed within 0.05 eV on a centre and 1 point on a share nine times in ten, but another choice of orbitals often changes a share by 10 to 60% of itself, and typically moves a centre by 0.1 eV, or by 0.3 for an early metal's d and 0.7 for a metal's p."}, "notes": ["Our DFT code projects the states on free atoms' orbitals, made orthogonal by Löwdin's method, and our own script averages over energy, so counts and shares are approximate.", "A shell's centre is the mean energy of the middle 80% of its filled states, over all its element's atoms, and its marks are the means around their 10% and 90% points. Its count includes its share of the bonds, so a formally empty shell has one too.", "Energies are from the Fermi level, and states are counted down to −12 eV, or −17 for V 3d. A shell may have gaps between its marks, so its centre is a mean and needn't be a level. Weight in a distant band can pull a mark far out, and the centre too.", "Densities of states are of both spins, and are converged to about 5%, except beside narrow peaks and in dips. Those at the Fermi level are averaged over about 0.1 eV, so beside a steep edge they take in its tail.", "The rest of the states lies in shells that aren't named, such as most elements' outer s, or in no orbital, as between the atoms. Most metals' empty p shells aren't projected on, so their neighbours' counts and shares take in part of that weight.", "These states are calculated without spin–orbit coupling, which would split Au 5d.", "The remaining notes are on the crystal's structure and ground state.", "r²SCAN puts the magnetic metals Cr, Fe and Co too low in energy beside many of their compounds, so one that has been made can seem unstable, most of all where that element is among its competing phases.", "r²SCAN can give a metal moments that are too large, or that the real one lacks, and can choose the wrong order.", "r²SCAN's large moments on V made several metals' volumes over 5% too large in our tests."], "values": {"filled_shells": {"V 3d": {"electrons_per_atom": 3.9, "centre_eV": -1.85, "lower_mark_eV": -5.1, "upper_mark_eV": -0.4}, "Fe 3d": {"electrons_per_atom": 6.6, "centre_eV": -3.03, "lower_mark_eV": -5.1, "upper_mark_eV": -1.0}, "Au 5d": {"electrons_per_atom": 9.6, "centre_eV": -5.19, "lower_mark_eV": -6.3, "upper_mark_eV": -2.9}}, "states_at_the_fermi_level_per_eV_per_atom": 0.5, "mean_states_per_eV_per_atom_in_ranges_from_the_fermi_level": {"−1.5 to 0 eV": 0.85, "−0.3 to 0 eV": 0.67, "0 to 0.3 eV": 0.46, "0 to 1.5 eV": 0.85}, "shares_at_the_fermi_level_percent": {"V 3d": 47, "Fe 3d": 25, "Au 5d": 8, "the rest": 21}, "states_at_the_fermi_level_per_eV_per_atom_of_its_element": {"V 3d": 0.7, "Fe 3d": 0.37, "Au 5d": 0.12}}, "structure": {"cell": {"a": 3.165, "c": 8.741}, "sites": [["V", "2a", 0, 0, 0], ["Fe", "2a", 0, 0, 0.3633], ["Au", "2a", 0, 0, 0.6836]], "relaxed_in": "r²SCAN", "starting_structure": "a calculated one from the Alexandria database"}, "ground_state": {"method": "r²SCAN", "program": "our DFT code", "energy_above_hull_meV_per_atom": 88, "magnetic_order": "ferrimagnetic"}, "notes_on_the_results": {"notes": ["Within 1.5 eV of the Fermi level the density of states, per eV and atom and averaged over about 0.1 eV, is highest (1.92) at the upper end of that range. Within 1.5 eV of the Fermi level it is lowest (0.43) at +0.15 eV."]}, "run_times": {"this_property": ["Our DFT code, r²SCAN single point with density of states (3 atoms, 12×12×12 k-mesh, 22×22×22 k-mesh for the density of states, spin-polarised): 20 s on 16 vCPUs (AMD EPYC)."]}}